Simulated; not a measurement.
{"formula": "Cu2NiSnS4", "space_group": "P1", "property": "magnetic ground state among collinear orders", "method": {"name": "r²SCAN", "program": "dft", "known_error": "On metals of V to Ni other than oxides and halides in our tests, it told rightly whether a magnet has a net moment or is an antiferromagnet in 82 of 96, made strong magnets' net moments 14% too large on average, and gave moments to 13 of 22 that have no magnetic order. Its competing phases and elements may have used any of our builds. Put on one zero, their energies agreed within 0.13 meV per atom in nine of ten, but about one magnetic run in fifty ended in another state."}, "notes": ["The moments are spins alone, and a site's is that within a sphere whose radius is about 0.4 of its atom's shortest bond.", "A label such as S3 counts that element's sites, in the structure's order.", "The values with spin–orbit coupling rest on a further run, with no atom moved and the spins started along c. All the others leave it out.", "Plain r²SCAN's moments in the antiferromagnetic metals that we tested were about right where the measured ones are large, but 1 to 2 μB too high where those are about 2 μB or less. Plain r²SCAN also gives moments, small or large, to many metals that have no magnetic order.", "Without a U, r²SCAN can turn an insulating sulfide or selenide with moments into a metal, as r²SCAN did GaV₄S₈ in our tests, though most such metals had no gap in HSE06 either."], "caution": "Some of these results are doubtful; see the notes after them.", "structure": {"cell": {"a": 5.268, "b": 5.387, "c": 6.509, "alpha": 67.06, "beta": 66.41, "gamma": 89.67}, "sites": [["Cu", "1a", 0, 0, 0], ["Cu", "1a", 0.2515, 0.7316, 0.5076], ["Ni", "1a", 0.7752, 0.2355, 0.5018], ["Sn", "1a", 0.4993, 0.4783, 0.009], ["S", "1a", 0.1015, 0.6238, 0.2608], ["S", "1a", 0.3778, 0.3491, 0.7351], ["S", "1a", 0.6271, 0.0889, 0.2792], ["S", "1a", 0.8841, 0.8698, 0.7496]], "relaxed_in": "r²SCAN", "starting_structure": "a calculated one from the Materials Project"}, "values": {"magnetic_order": "antiferromagnetic", "kind_of_order_is_decided_in_this_method": false, "net_moment_μB_per_formula_unit": 0.0, "site_moments_μB": {"Ni": [1.22, -1.22], "S3": [0.06, -0.06], "S2": [0.05, -0.05], "S1": [0.03, -0.03], "S4": [0.04, -0.04]}, "with_spin_orbit": {"sizes_of_spin_moments_μB": {"Ni": 1.22}}, "without_it_on_the_same_k_points": {"sizes_of_spin_moments_μB": {"Ni": 1.23}}, "list_of_orders_from_another_structure_or_filling": [{"order": "spins opposed in 3/4 of the Ni–Ni pairs at 5.37 Å and half at 6.51 Å", "energy_meV_per_magnetic_atom": -64}, {"order": "spins opposed in all of the Ni–Ni pairs at 5.37 Å and half at 6.51 Å", "energy_meV_per_magnetic_atom": -61}, {"order": "spins opposed in half of the Ni–Ni pairs at 5.37 Å and 3/4 at 6.51 Å", "energy_meV_per_magnetic_atom": -59}, {"order": "the ground state's order (spins opposed in half of the Ni–Ni pairs at 5.37 Å and half at 6.51 Å)", "energy_meV_per_magnetic_atom": -58}, {"order": "parallel spins", "energy_meV_per_magnetic_atom": 0}]}, "ground_state": {"method": "r²SCAN", "program": "dft", "energy_above_hull_meV_per_atom": 18}, "notes_on_the_results": {"notes": ["By their coarse meshes of k-points, the list's energies can be several meV off.", "The runs in the list of orders had another structure, spin state or filling of the orbitals than the ground state, so their energies don't measure the coupling of its spins.", "The crystal's relaxation began in space group I-4 with 8 atoms in the primitive cell, and didn't keep that symmetry.", "The magnetic order is undecided, since the states that were compared may fill their orbitals differently. The values are for the one that ends lowest. Spins are parallel out to 5.27 Å, and opposed in all of the Ni–Ni pairs at 5.39 Å and in all at 6.51 Å. The spins form alternating (011) layers, 4.8 Å apart.", "This is the lowest state found from nine collinear starts. The list's distances and energies, per Ni, are from rougher runs with fewer k-points, on the structure to which parallel spins first relaxed. With the two compared states relaxed and with the full k-points, this state lies 29 meV per Ni below parallel spins. The order that is lowest in the list ends 8.5 meV per Ni above this one. The list leaves out further states, from −25 up.", "This order drops a symmetry axis through the Ni ions, whose partly filled d level can then take a filling of its orbitals that parallel spins may have missed. So its difference from parallel spins may not be a coupling of the spins, and the order is in doubt.", "Parallel spins gain 110 meV per Ni on leaving the crystal's symmetry, under which the electrons share a degenerate level's orbitals equally. That comes from filling some of those orbitals rather than others, together with the distortion, and mostly from the filling if the atoms hardly move. The comparison of the orders allows for it."]}}